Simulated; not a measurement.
{"formula": "Li2MnNpCl8", "space_group": "P2/m", "property": "relaxed structure and formation energy", "method": {"name": "r²SCAN+U (U = 1.7 eV on Mn and 1 eV on Np)", "program": "dft", "known_error": "On 18 oxides and halides of Np and Pu in our tests, each left out of the fit of its elements' energies, it missed measured formation enthalpies by 0.04 eV per atom on average, but, partly against estimated enthalpies, it put some halides 0.05 to 0.27 too low."}, "notes": ["A learned potential took the relaxation's first steps, and DFT finished it. No distortion of lower symmetry was looked for, except any that an order of spins or orbitals brings, so the crystal may be unstable against one.", "The values with spin–orbit coupling rest on a further run, with no atom moved and the spins started along c. All the others leave it out.", "The hull is built from a list of measured and predicted phases of these elements, in the same method. Most of those were relaxed by a learned potential and then loosely by DFT, which in a few left the potential's cell as it was.", "The energies of the metals with a U, and of O₂, F₂ and Cl₂, each have a shift that is fitted to measured formation enthalpies.", "In our tests on halides, partly against estimated enthalpies, the method favoured trivalent Np too much, by up to 0.25 eV per atom, which bears on the energy above the hull.", "A label such as Cl1 counts that element's sites, in the structure's order.", "The formation energy is relative to bcc Li, Mn's fitted energy, Np's fitted energy and Cl₂'s fitted energy.", "Our list of phases has no other structure of this formula, so none was compared.", "The moments on neptunium are the spins alone, without the orbital moment, which opposes the spin and is usually as large or larger. The real moments on neptunium, and their order, may be quite different, or they may vanish.", "Neptunium has no stable isotope, so this crystal is radioactive.", "Its gap is called direct or indirect in the zone of the magnetic cell, which is twice as large as the crystal's primitive cell and folds its bands.", "The formation energy isn't corrected for spin–orbit coupling.", "In our tests on five chlorides and bromides, the gap in r²SCAN with a U was up to 1.5 eV too narrow.", "r²SCAN+U can choose the wrong magnetic order, or give one to a crystal that really has none."], "caution": "Some of these results are doubtful; see the notes after them.", "values": {"formation_energy_eV_per_atom": -1.935, "energy_above_hull_meV_per_atom": 29, "band_gap_eV": 1.62, "gap_is_direct": true, "least_direct_gap_eV": 1.62, "density_g_per_cm3": 3.36, "volume_Å3_per_atom": 24.26, "magnetic_order": "antiferromagnetic", "kind_of_order_is_decided_in_this_method": true, "net_moment_μB_per_formula_unit": 0.0, "band_gap_with_spin_orbit_eV": 1.63, "dimensions_of_bonding": 3, "is_polar": false, "nearest_neighbours_Å": {"Li–Cl": 2.43, "Mn–Cl": 2.46, "Np–Cl": 2.59}, "neighbours": {"Li": "6 Cl (2 at 2.43, 2 at 2.69 and 2 at 2.76 Å) [LiCl₆ octahedron, uneven bonds, angles 73 to 98°]", "Mn": "6 Cl (2 at 2.46 and 4 at 2.62 Å) [MnCl₆ octahedron, angles 86 to 94°]", "Np": "6 Cl (2 at 2.59 and 4 at 2.63 Å) [NpCl₆ octahedron, angles 85 to 95°]", "Cl1": "2 Li at 2.43 Å and 1 Mn at 2.46 Å", "Cl2": "1 Np at 2.59 Å and 2 Li at 2.69 Å", "Cl3": "1 Mn at 2.62 Å, 1 Np at 2.63 Å and 1 Li at 2.76 Å"}, "shortest_distances_of_other_pairs_Å": {"Li–Li": 3.4, "Mn–Np": 3.86}, "lowest_mixture_of_other_formulas": [{"formula": "Li2NpCl6", "space_group": "P-31m", "share_of_atoms": 0.375, "formation_energy_eV_per_atom": -2.072, "structure_is_by_analogy": true}, {"formula": "MnNpCl6", "space_group": "P-31c", "share_of_atoms": 0.333, "formation_energy_eV_per_atom": -1.915, "structure_is_by_analogy": true}, {"formula": "Li2MnCl4", "space_group": "Imma", "share_of_atoms": 0.292, "formation_energy_eV_per_atom": -1.883, "structure_is_from": "the Materials Project"}], "energy_above_that_mixture_meV_per_atom": 29}, "structure": {"cell": {"a": 6.046, "b": 7.718, "c": 6.257, "beta": 94.55}, "sites": [["Li", "2i", 0, 0.2203, 0], ["Mn", "1g", 0.5, 0, 0.5], ["Np", "1h", 0.5, 0.5, 0.5], ["Cl", "2m", 0.2265, 0, 0.1873], ["Cl", "2n", 0.2159, 0.5, 0.1683], ["Cl", "4o", 0.2788, 0.249, 0.6723]], "relaxed_in": "r²SCAN+U (U = 1.7 eV on Mn and 1 eV on Np)", "before_relaxation": {"source": "a calculated one from the Alexandria database", "space_group": "P-1", "cell": {"a": 6.305, "b": 6.45, "c": 7.674, "alpha": 89.61, "beta": 89.55, "gamma": 81.54}, "sites": [["Li", "2i", 0.4618, 0.4599, 0.2236], ["Mn", "1a", 0, 0, 0], ["Np", "1b", 0, 0, 0.5], ["Cl", "2i", 0.1949, 0.1639, 0.7543], ["Cl", "2i", 0.2069, 0.1721, 0.2471], ["Cl", "2i", 0.2816, 0.6954, 0.9995], ["Cl", "2i", 0.2937, 0.672, 0.5011]]}}, "notes_on_the_results": {"notes": ["The crystal's relaxation began in space group P-1 with 12 atoms in the primitive cell, and ended within 0.03 Å of the higher symmetry of space group P2/m.", "Through its 6 Cl, Li shares edges with 2 Li, and corners with 4 Mn and 4 Np. Through its 6 Cl, Mn shares edges with 2 Np, and corners with 8 Li. Through its 6 Cl, Np shares edges with 2 Mn, and corners with 8 Li.", "Occupations of the d and f shells' natural orbitals, out of 1 for each spin, with U = 1.7 eV on Mn and 1 eV on Np: Mn, majority 1.00 × 4, 0.99 and minority 0.10, 0.08, 0.03 × 2, 0.01; Np, majority 1.00 × 3, 0.17, 0.14, 0.12, 0.00 and minority 0.11, 0.10, 0.09, 0.03 × 3, 0.00. These 5f orbitals are found without spin–orbit coupling, which would mix them, so the real states are combinations of them.", "The electrons with a U may settle in several states, and this is the lowest that a search found in this cell."]}, "run_times": {"relaxation_and_ground_state": ["The learned potential PET-OMat, first guess at the structure, which DFT may not use (12 atoms): 12 s on 4 vCPUs (AMD EPYC).", "r²SCAN+U single point, 8 runs (12 atoms, spin-polarised): from 32 s (24 k-points, light settings) to 64 s (32 k-points) on 4 vCPUs (Intel Xeon), summing to 5.9 min.", "r²SCAN+U single point, 12 runs (24 atoms, 12 k-points, spin-polarised, light settings): 14 to 34 s each on 16 vCPUs (Intel Xeon), summing to 4.9 min.", "r²SCAN+U search for the lowest filling of the orbitals, 2 runs (spin-polarised, light settings): 32 s (24 atoms, 4 k-points) and 63 s (12 atoms, 8 k-points) on 4 vCPUs (Intel Xeon).", "r²SCAN+U relaxation, 8 runs (spin-polarised): from 84 s (12 atoms, 36 k-points, 4 steps) to 4.5 min (24 atoms, 16 k-points, 11 steps) on 16 vCPUs (Intel Xeon), summing to 21 min.", "r²SCAN+U single point with band energies, 3 runs (24 atoms, spin-polarised): from 34 s (12 k-points, bands at 11 k-points) to 2.3 min (72 k-points, bands at 67 k-points) on 16 vCPUs (Intel Xeon), summing to 4.2 min.", "r²SCAN+U+SOC single point with band energies (24 atoms, 12 k-points, bands at 11 k-points): 4.2 min on 16 vCPUs (Intel Xeon).", "Together these used 9.7 vCPU-hours."]}}